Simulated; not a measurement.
{"formula": "La6BO6N3", "space_group": "Cmcm", "property": "infrared spectrum", "method": {"name": "r²SCAN, from the harmonic vibrations at Γ and the Born charges", "program": "dft", "known_error": "In our tests of r²SCAN on 200 measured infrared and Raman lines of 41 crystals, half of the frequencies were within 1.6% and nine in ten within 7%, soft ones worst, but no intensity was compared with a measurement."}, "notes": ["By symmetry, the optical modes are 15Ag + 10B1g + 5B2g + 15B3g, seen in Raman spectra alone; 16B1u + 16B2u + 10B3u, seen in infrared spectra alone; and 6Au, seen in neither.", "Only a few kinds of bond are examined in naming a mode's motion, so it may also stretch others.", "The lines are at their harmonic, transverse frequencies, and a negative one is imaginary. Stability away from Γ wasn't calculated. Intensities are areas, averaged over directions and for a mole of the formula as it's written. A relative one has the largest as 100, and is null where symmetry forbids the line. Brackets give the direction of the field that is absorbed. Only the main shares of the kinetic energy are given.", "The remaining notes are on the crystal's structure and ground state.", "The gap in r²SCAN is typically 20 to 30% too narrow, by our tests."], "caution": "Some of these results are doubtful; see the notes after them.", "values": {"infrared_active_lines": 42, "strongest_line_cm-1": null, "as_calculated_for_the_unstable_structure": {"strongest_line_cm-1": 201, "its_intensity_km_per_mol": 3783, "total_intensity_km_per_mol": 17226, "highest_polar_longitudinal_frequency_cm-1": 1131, "lines": [{"frequency_cm-1": -50, "symmetry": "B1u (∥ c)", "relative_intensity": 7, "raman_active": false, "kinetic_energy": "La 52%, O 47%"}, {"frequency_cm-1": 53, "symmetry": "Au", "relative_intensity": null, "raman_active": false, "kinetic_energy": "La 90%"}, {"frequency_cm-1": 56, "symmetry": "B1g", "relative_intensity": null, "raman_active": true, "kinetic_energy": "La 96%"}, {"frequency_cm-1": 62, "symmetry": "B2g", "relative_intensity": null, "raman_active": true, "kinetic_energy": "La 93%"}, {"frequency_cm-1": 66, "symmetry": "B1g", "relative_intensity": null, "raman_active": true, "kinetic_energy": "La 93%"}, {"frequency_cm-1": 68, "symmetry": "B3g", "relative_intensity": null, "raman_active": true, "kinetic_energy": "La 92%"}, {"frequency_cm-1": 70, "symmetry": "B3u (∥ a)", "relative_intensity": 0, "raman_active": false, "kinetic_energy": "La 95%"}, {"frequency_cm-1": 80, "symmetry": "B1u (∥ c)", "relative_intensity": 0, "raman_active": false, "kinetic_energy": "La 86%"}, {"frequency_cm-1": 82, "symmetry": "B3u (∥ a)", "relative_intensity": 0, "raman_active": false, "kinetic_energy": "La 97%"}, {"frequency_cm-1": 88, "symmetry": "B1g", "relative_intensity": null, "raman_active": true, "kinetic_energy": "La 95%"}, {"frequency_cm-1": 92, "symmetry": "Au", "relative_intensity": null, "raman_active": false, "kinetic_energy": "La 99%"}, {"frequency_cm-1": 92, "symmetry": "B2g", "relative_intensity": null, "raman_active": true, "kinetic_energy": "La 98%"}, {"frequency_cm-1": 92, "symmetry": "B1u (∥ c)", "relative_intensity": 0, "raman_active": false, "kinetic_energy": "La 95%"}, {"frequency_cm-1": 95, "symmetry": "B3g", "relative_intensity": null, "raman_active": true, "kinetic_energy": "La 95%"}, {"frequency_cm-1": 98, "symmetry": "B1g", "relative_intensity": null, "raman_active": true, "kinetic_energy": "La 99%"}, {"frequency_cm-1": 98, "symmetry": "B3u (∥ a)", "relative_intensity": 0, "raman_active": false, "kinetic_energy": "La 97%"}, {"frequency_cm-1": 98, "symmetry": "Ag", "relative_intensity": null, "raman_active": true, "kinetic_energy": "La 92%"}, {"frequency_cm-1": 99, "symmetry": "B2u (∥ b)", "relative_intensity": 1, "raman_active": false, "kinetic_energy": "La 94%"}, {"frequency_cm-1": 102, "symmetry": "Ag", "relative_intensity": null, "raman_active": true, "kinetic_energy": "La 98%"}, {"frequency_cm-1": 110, "symmetry": "B2u (∥ b)", "relative_intensity": 1, "raman_active": false, "kinetic_energy": "La 56%, O 44%"}, {"frequency_cm-1": 114, "symmetry": "B3g", "relative_intensity": null, "raman_active": true, "kinetic_energy": "La 96%"}, {"frequency_cm-1": 118, "symmetry": "B1u (∥ c)", "relative_intensity": 0, "raman_active": false, "kinetic_energy": "La 87%"}, {"frequency_cm-1": 142, "symmetry": "B3g", "relative_intensity": null, "raman_active": true, "kinetic_energy": "La 95%"}, {"frequency_cm-1": 144, "symmetry": "Ag", "relative_intensity": null, "raman_active": true, "kinetic_energy": "La 96%"}, {"frequency_cm-1": 145, "symmetry": "B2u (∥ b)", "relative_intensity": 0, "raman_active": false, "kinetic_energy": "La 90%"}, {"frequency_cm-1": 148, "symmetry": "B2u (∥ b)", "relative_intensity": 0, "raman_active": false, "kinetic_energy": "La 91%"}, {"frequency_cm-1": 153, "symmetry": "Ag", "relative_intensity": null, "raman_active": true, "kinetic_energy": "La 91%"}, {"frequency_cm-1": 157, "symmetry": "B1u (∥ c)", "relative_intensity": 25, "raman_active": false, "kinetic_energy": "O 78%, La 16%", "motion": "stretches La–O"}, {"frequency_cm-1": 168, "symmetry": "B2u (∥ b)", "relative_intensity": 0, "raman_active": false, "kinetic_energy": "La 85%"}, {"frequency_cm-1": 175, "symmetry": "Ag", "relative_intensity": null, "raman_active": true, "kinetic_energy": "La 89%"}, {"frequency_cm-1": 175, "symmetry": "B3g", "relative_intensity": null, "raman_active": true, "kinetic_energy": "La 74%"}, {"frequency_cm-1": 182, "symmetry": "B3u (∥ a)", "relative_intensity": 9, "raman_active": false, "kinetic_energy": "N 56%, O 40%", "motion": "turns BN₃ groups"}, {"frequency_cm-1": 184, "symmetry": "B3g", "relative_intensity": null, "raman_active": true, "kinetic_energy": "La 91%"}, {"frequency_cm-1": 189, "symmetry": "B1u (∥ c)", "relative_intensity": 0, "raman_active": false, "kinetic_energy": "La 66%, N 18%, O 16%", "motion": "stretches La–N"}, {"frequency_cm-1": 194, "symmetry": "Au", "relative_intensity": null, "raman_active": false, "kinetic_energy": "N 87%", "motion": "turns BN₃ groups"}, {"frequency_cm-1": 195, "symmetry": "B1g", "relative_intensity": null, "raman_active": true, "kinetic_energy": "N 84%", "motion": "turns BN₃ groups"}, {"frequency_cm-1": 196, "symmetry": "B2g", "relative_intensity": null, "raman_active": true, "kinetic_energy": "N 94%", "motion": "turns BN₃ groups"}, {"frequency_cm-1": 201, "symmetry": "B3u (∥ a)", "relative_intensity": 100, "raman_active": false, "kinetic_energy": "N 45%, O 36%", "motion": "stretches La–N and La–O"}, {"frequency_cm-1": 205, "symmetry": "B1u (∥ c)", "relative_intensity": 6, "raman_active": false, "kinetic_energy": "La 55%, O 35%"}, {"frequency_cm-1": 216, "symmetry": "Ag", "relative_intensity": null, "raman_active": true, "kinetic_energy": "La 98%"}, {"frequency_cm-1": 217, "symmetry": "B2u (∥ b)", "relative_intensity": 42, "raman_active": false, "kinetic_energy": "La 43%, O 33%, N 21%"}, {"frequency_cm-1": 221, "symmetry": "B1u (∥ c)", "relative_intensity": 26, "raman_active": false, "kinetic_energy": "O 84%", "motion": "stretches La–O"}, {"frequency_cm-1": 221, "symmetry": "B3g", "relative_intensity": null, "raman_active": true, "kinetic_energy": "N 54%, O 42%", "motion": "stretches La–N"}, {"frequency_cm-1": 229, "symmetry": "Au", "relative_intensity": null, "raman_active": false, "kinetic_energy": "O 87%", "motion": "stretches La–O"}, {"frequency_cm-1": 234, "symmetry": "B3g", "relative_intensity": null, "raman_active": true, "kinetic_energy": "O 65%, N 18%, La 16%"}, {"frequency_cm-1": 236, "symmetry": "B1g", "relative_intensity": null, "raman_active": true, "kinetic_energy": "N 85%", "motion": "shifts BN₃ groups"}, {"frequency_cm-1": 237, "symmetry": "B3u (∥ a)", "relative_intensity": 5, "raman_active": false, "kinetic_energy": "O 73%, N 20%", "motion": "stretches La–O"}, {"frequency_cm-1": 237, "symmetry": "B1u (∥ c)", "relative_intensity": 0, "raman_active": false, "kinetic_energy": "N 64%, La 24%", "motion": "turns BN₃ groups"}, {"frequency_cm-1": 244, "symmetry": "B3g", "relative_intensity": null, "raman_active": true, "kinetic_energy": "N 39%, O 39%, La 19%", "motion": "stretches La–O and La–N"}, {"frequency_cm-1": 248, "symmetry": "B1g", "relative_intensity": null, "raman_active": true, "kinetic_energy": "O 89%", "motion": "stretches La–O"}, {"frequency_cm-1": 248, "symmetry": "B2u (∥ b)", "relative_intensity": 26, "raman_active": false, "kinetic_energy": "O 88%", "motion": "stretches La–O"}, {"frequency_cm-1": 251, "symmetry": "Au", "relative_intensity": null, "raman_active": false, "kinetic_energy": "O 100%", "motion": "stretches La–O"}, {"frequency_cm-1": 254, "symmetry": "B3u (∥ a)", "relative_intensity": 1, "raman_active": false, "kinetic_energy": "N 54%, O 41%", "motion": "stretches La–N and La–O"}, {"frequency_cm-1": 255, "symmetry": "B1u (∥ c)", "relative_intensity": 35, "raman_active": false, "kinetic_energy": "O 87%", "motion": "stretches La–O"}, {"frequency_cm-1": 255, "symmetry": "B2u (∥ b)", "relative_intensity": 46, "raman_active": false, "kinetic_energy": "O 67%, La 18%", "motion": "stretches La–O"}, {"frequency_cm-1": 266, "symmetry": "B2g", "relative_intensity": null, "raman_active": true, "kinetic_energy": "O 95%", "motion": "stretches La–O"}, {"frequency_cm-1": 270, "symmetry": "Ag", "relative_intensity": null, "raman_active": true, "kinetic_energy": "O 47%, N 33%", "motion": "stretches La–N and La–O"}, {"frequency_cm-1": 283, "symmetry": "B1g", "relative_intensity": null, "raman_active": true, "kinetic_energy": "O 94%", "motion": "stretches La–O"}, {"frequency_cm-1": 289, "symmetry": "B3u (∥ a)", "relative_intensity": 1, "raman_active": false, "kinetic_energy": "O 95%", "motion": "stretches La–O"}, {"frequency_cm-1": 293, "symmetry": "B1u (∥ c)", "relative_intensity": 10, "raman_active": false, "kinetic_energy": "N 48%, O 38%", "motion": "stretches La–N and La–O"}, {"frequency_cm-1": 303, "symmetry": "B2u (∥ b)", "relative_intensity": 11, "raman_active": false, "kinetic_energy": "O 76%", "motion": "stretches La–O"}, {"frequency_cm-1": 305, "symmetry": "Ag", "relative_intensity": null, "raman_active": true, "kinetic_energy": "O 84%", "motion": "stretches La–O"}, {"frequency_cm-1": 319, "symmetry": "B3g", "relative_intensity": null, "raman_active": true, "kinetic_energy": "O 84%", "motion": "stretches La–O"}, {"frequency_cm-1": 328, "symmetry": "Ag", "relative_intensity": null, "raman_active": true, "kinetic_energy": "O 94%", "motion": "stretches La–O"}, {"frequency_cm-1": 339, "symmetry": "B2g", "relative_intensity": null, "raman_active": true, "kinetic_energy": "O 97%", "motion": "stretches La–O"}, {"frequency_cm-1": 343, "symmetry": "B1g", "relative_intensity": null, "raman_active": true, "kinetic_energy": "O 97%", "motion": "stretches La–O"}, {"frequency_cm-1": 344, "symmetry": "Au", "relative_intensity": null, "raman_active": false, "kinetic_energy": "O 97%", "motion": "stretches La–O"}, {"frequency_cm-1": 346, "symmetry": "B1u (∥ c)", "relative_intensity": 2, "raman_active": false, "kinetic_energy": "O 92%", "motion": "stretches La–O"}, {"frequency_cm-1": 349, "symmetry": "B3u (∥ a)", "relative_intensity": 11, "raman_active": false, "kinetic_energy": "O 97%", "motion": "stretches La–O"}, {"frequency_cm-1": 367, "symmetry": "B2u (∥ b)", "relative_intensity": 4, "raman_active": false, "kinetic_energy": "O 79%", "motion": "stretches La–O"}, {"frequency_cm-1": 371, "symmetry": "B3g", "relative_intensity": null, "raman_active": true, "kinetic_energy": "O 95%", "motion": "stretches La–O"}, {"frequency_cm-1": 388, "symmetry": "Ag", "relative_intensity": null, "raman_active": true, "kinetic_energy": "O 73%, N 17%", "motion": "stretches La–O"}, {"frequency_cm-1": 391, "symmetry": "B3g", "relative_intensity": null, "raman_active": true, "kinetic_energy": "O 58%, N 24%", "motion": "stretches La–O"}, {"frequency_cm-1": 423, "symmetry": "Ag", "relative_intensity": null, "raman_active": true, "kinetic_energy": "O 91%", "motion": "stretches La–O"}, {"frequency_cm-1": 434, "symmetry": "B1u (∥ c)", "relative_intensity": 0, "raman_active": false, "kinetic_energy": "O 80%", "motion": "stretches La–O"}, {"frequency_cm-1": 442, "symmetry": "B2u (∥ b)", "relative_intensity": 5, "raman_active": false, "kinetic_energy": "O 81%", "motion": "stretches La–O"}, {"frequency_cm-1": 469, "symmetry": "B1u (∥ c)", "relative_intensity": 4, "raman_active": false, "kinetic_energy": "O 84%", "motion": "stretches La–O"}, {"frequency_cm-1": 472, "symmetry": "B3g", "relative_intensity": null, "raman_active": true, "kinetic_energy": "O 74%, N 17%", "motion": "stretches La–O"}, {"frequency_cm-1": 488, "symmetry": "B2u (∥ b)", "relative_intensity": 2, "raman_active": false, "kinetic_energy": "O 90%", "motion": "stretches La–O"}, {"frequency_cm-1": 512, "symmetry": "Ag", "relative_intensity": null, "raman_active": true, "kinetic_energy": "O 83%", "motion": "stretches La–O"}, {"frequency_cm-1": 513, "symmetry": "B2u (∥ b)", "relative_intensity": 0, "raman_active": false, "kinetic_energy": "O 95%", "motion": "stretches La–O"}, {"frequency_cm-1": 622, "symmetry": "B1u (∥ c)", "relative_intensity": 0, "raman_active": false, "kinetic_energy": "N 84%", "motion": "bends BN₃ groups"}, {"frequency_cm-1": 628, "symmetry": "B3g", "relative_intensity": null, "raman_active": true, "kinetic_energy": "N 85%", "motion": "bends BN₃ groups"}, {"frequency_cm-1": 629, "symmetry": "Ag", "relative_intensity": null, "raman_active": true, "kinetic_energy": "N 88%", "motion": "bends BN₃ groups"}, {"frequency_cm-1": 637, "symmetry": "B2u (∥ b)", "relative_intensity": 0, "raman_active": false, "kinetic_energy": "N 86%", "motion": "bends BN₃ groups"}, {"frequency_cm-1": 772, "symmetry": "B1g", "relative_intensity": null, "raman_active": true, "kinetic_energy": "B 84%, N 16%", "motion": "bends BN₃ groups"}, {"frequency_cm-1": 772, "symmetry": "B3u (∥ a)", "relative_intensity": 3, "raman_active": false, "kinetic_energy": "B 84%, N 16%", "motion": "bends BN₃ groups"}, {"frequency_cm-1": 909, "symmetry": "Ag", "relative_intensity": null, "raman_active": true, "kinetic_energy": "N 99%", "motion": "stretches B–N symmetrically"}, {"frequency_cm-1": 910, "symmetry": "B2u (∥ b)", "relative_intensity": 0, "raman_active": false, "kinetic_energy": "N 99%", "motion": "stretches B–N symmetrically"}, {"frequency_cm-1": 1100, "symmetry": "B1u (∥ c)", "relative_intensity": 35, "raman_active": false, "kinetic_energy": "B 68%, N 31%", "motion": "stretches B–N antisymmetrically"}, {"frequency_cm-1": 1105, "symmetry": "B2u (∥ b)", "relative_intensity": 33, "raman_active": false, "kinetic_energy": "B 69%, N 31%", "motion": "stretches B–N antisymmetrically"}, {"frequency_cm-1": 1110, "symmetry": "B3g", "relative_intensity": null, "raman_active": true, "kinetic_energy": "B 67%, N 32%", "motion": "stretches B–N antisymmetrically"}, {"frequency_cm-1": 1114, "symmetry": "Ag", "relative_intensity": null, "raman_active": true, "kinetic_energy": "B 68%, N 31%", "motion": "stretches B–N antisymmetrically"}]}}, "structure": {"cell": {"a": 3.671, "b": 25.01, "c": 10.969}, "sites": [["La", "4c", 0, 0.0479, 0.25], ["La", "4c", 0, 0.8009, 0.25], ["La", "8f", 0, 0.1872, 0.0689], ["La", "8f", 0, 0.4322, 0.0659], ["B", "4c", 0, 0.6406, 0.25], ["O", "4a", 0, 0, 0], ["O", "4c", 0, 0.4873, 0.25], ["O", "8f", 0, 0.1235, 0.6069], ["O", "8f", 0, 0.2827, 0.0916], ["N", "4c", 0, 0.6993, 0.25], ["N", "8f", 0, 0.389, 0.6341]], "relaxed_in": "r²SCAN", "starting_structure": "a measured one from the Crystallography Open Database"}, "ground_state": {"method": "r²SCAN", "program": "dft", "energy_above_hull_meV_per_atom": 0, "magnetic_order": "none"}, "notes_on_the_results": {"notes": ["No line or strength counts as a value, since the structure is unstable.", "The Born charges, as means over directions and each element's atoms, are 4.07 for La, 1.21 for B, −2.86 for O and −2.83 for N. A line's dipole needn't follow from the mean Born charges, since their principal values run from 2.69 to 5.23 for La, from −0.42 to 2.05 for B, from −3.44 to −2.11 for O and from −3.56 to −2.39 for N.", "An imaginary frequency means that in r²SCAN the crystal would distort along that vibration. Moving the atoms along the vibration at 50i cm⁻¹ would lower the space group to Cmc2_1."]}, "run_times": {"this_property": ["r²SCAN DFPT Γ-point phonons, permittivity and Born charges with their ground state (32 atoms, 60 k-points, further k-points of its own for the field's response): 6.2 min on 16 vCPUs (AMD EPYC)."]}}